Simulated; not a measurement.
{"formula": "MnNi2Ir", "space_group": "I-4m2", "property": "plasma frequency and Fermi velocity", "method": {"name": "r²SCAN", "program": "The DFT code and BoltzTraP2 26.3.1", "known_error": "In our tests on 28 metals, its plasma frequencies missed the measured ones by 13% in the median and were mostly too high, most of all in the magnets Fe and FeSn, at 1.7 and 2.6 times the measured."}, "notes": ["BoltzTraP2 interpolated the bands from 495 irreducible k-points. The sums over the Fermi surface are at 300 K, without spin–orbit coupling. The plasma frequency is Drude's, unscreened. All electrons are taken to have one mean free path λ, which isn't calculated. Correlations that make electrons heavier are left out.", "These are the figures of the magnetic order that is given, and can change much with that order.", "The remaining notes are on the crystal's structure and ground state.", "r²SCAN can give a metal moments that are too large, or that the real one lacks, and can choose the wrong order."], "structure": {"cell": {"a": 3.642, "c": 7.291}, "sites": [["Mn", "2a", 0, 0, 0], ["Ni", "2b", 0, 0, 0.5], ["Ni", "2c", 0, 0.5, 0.25], ["Ir", "2d", 0, 0.5, 0.75]], "relaxed_in": "r²SCAN", "starting_structure": "a calculated one from the Alexandria database"}, "values": {"plasma_frequency_eV": 3.45, "rms_fermi_velocity_1e5_m_per_s": 2.83, "resistivity_times_mean_free_path_1e-16_ohm_m2": 12.8, "lowest_plasma_frequency_eV": 2.65, "highest_plasma_frequency_eV": 3.78, "resistivity_times_mean_free_path_along_best_axis_1e-16_ohm_m2": 11.0, "resistivity_times_mean_free_path_along_worst_axis_1e-16_ohm_m2": 19.3}, "ground_state": {"method": "r²SCAN", "program": "dft", "energy_above_hull_meV_per_atom": 50, "magnetic_order": "antiferromagnetic"}, "notes_on_the_results": {"notes": ["The plasma frequency is 3.78 eV in the ab plane and 2.65 along c, with a root mean square of 3.45. On their own k-mesh, these sums have 0.68 states per eV and atom at the Fermi level.", "The resistivity times λ is 11.0 × 10⁻¹⁶ Ω m² in the ab plane and 19.3 along c, with a harmonic mean of 12.8."]}, "run_times": {"this_property": ["r²SCAN single point with band energies, 5 runs (8 atoms, 968 k-points, spin-polarised): from 21 s (bands at 90 k-points) to 45 s (bands at 495 k-points) on 16 vCPUs (AMD EPYC), summing to 2.8 min.", "BoltzTraP2, band interpolation and Boltzmann transport, 3 runs (8 atoms): from 8 s (16 bands, 90 irreducible k-points) to 11 s (20 bands, 495 irreducible k-points) on 4 vCPUs (AMD EPYC), summing to 28 s.", "Together these used 47 vCPU-minutes."]}}